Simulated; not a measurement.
{"formula": "BaCaTe4", "space_group": "P4/nbm", "property": "self-trapping of a carrier as a small polaron", "of": {"carrier": "hole"}, "method": {"name": "r²SCAN+rVV10 supercell at one k-point, searched from several distortions in PBEsol, with the carrier's self-interaction avoided by taking its energy from an orbital of the distorted, neutral cell and its forces from a run with a twentieth of it", "program": "VASP 6.6.1, with our DFT code for the permittivities", "known_error": "In 34 cases in oxides and halides, of which only three were free holes, it agreed with measurement on whether a carrier traps itself."}, "notes": ["A starting distortion around a single atom was calculated for Te, and for no other element.", "The values leave out spin–orbit coupling."], "caution": "The crystal's structure or ground state is in some doubt; see the notes after the results.", "values": {"trapping_energy_eV": 0.0}, "structure": {"origin_choice": 2, "cell": {"a": 7.005, "c": 8.461}, "sites": [["Ba", "2a", 0.25, 0.25, 0], ["Ca", "2b", 0.25, 0.25, 0.5], ["Te", "8m", 0.1091, 0.8909, 0.2734]], "relaxed_in": "r²SCAN+rVV10", "starting_structure": "a calculated one from the Alexandria database"}, "ground_state": {"method": "r²SCAN+rVV10", "program": "our DFT code", "energy_above_hull_meV_per_atom": 34, "magnetic_order": "none"}, "notes_on_the_results": {"notes": ["The supercell has 48 atoms, and its images lie 13.0 Å apart. In that cell, at one mean-value k-point, away from Γ, VASP relaxed four starting distortions with PBEsol, in which none bound the hole, and then the likeliest of them with r²SCAN+rVV10. In r²SCAN+rVV10, at that k-point, the undistorted cell's highest filled orbital is 94% on Te, counting only what lies within spheres about the atoms.", "No self-trapped hole was found. From the likeliest starting structure it spread too far to count as localised in both functionals, even when the forces that it exerts on the atoms were artificially increased. So the trapping energy is given as 0. A large polaron, wider than the cell, isn't ruled out.", "The remaining notes are on the crystal's structure and ground state.", "In r²SCAN+rVV10, a gap as narrow as this crystal's is often half the real one, or less."]}, "run_times": {"this_property": ["Our DFT code, r²SCAN single point, 2 runs (12 atoms): 8 s (36 k-points) and 15 s (96 k-points) on 4 vCPUs.", "Our DFT code, r²SCAN single point with band energies, 2 runs (12 atoms, 64 k-points): 14 s (bands at 10 k-points) and 2.0 min (bands at 39 k-points) on 4 vCPUs.", "Our DFT code, r²SCAN DFPT Γ-point phonons, permittivity and Born charges with their ground state (12 atoms, 64 k-points, further k-points of its own for the field's response): 81 s on 16 vCPUs (AMD EPYC)."]}}